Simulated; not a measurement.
{"formula": "MoRu3", "space_group": "P-6m2", "property": "optical response and colour of a metal", "method": {"name": "r²SCAN", "program": "dft", "known_error": "In our tests on 21 metals, its reflectance near 633 nm missed the measured one by 4 percentage points in the median, but by 19 to 28 in copper, TiN and AuAl₂, and in an earlier test by 38 in VN."}, "notes": ["The spectrum is that of independent particles, without local fields or spin–orbit coupling. The free electrons' damping isn't calculated, but taken as 0.1 eV. The transitions between bands are smeared by 0.1 eV, and their lifetimes, which would smooth peaks and dips, are left out.", "A reflectance is a flat surface's at normal incidence, and the colour is that of its mirror reflection in daylight. They and ε are means over polarisations. The film is free-standing and has that mean ε, and the sunlight is AM1.5G. The sphere is far smaller than the wavelength, and a value for a range is a mean over photon energy. The dip is the lowest clear local minimum from 390 to 750 nm, and its place is only rough.", "The lowest plasmon is taken as the first energy at which ε₁ rises through zero with an ε₂ under 2, or under 5 if that zero is sharp. The strongest peak of energy loss can lie far higher. Over 8 eV ε₁ often grazes zero, so the plasmon can be many eV wide, and another zero could have counted. Its energy hasn't been tested against measurement."], "caution": "The crystal's structure or ground state is in some doubt; see the notes after the results.", "values": {"unscreened_plasma_energy_of_free_electrons_eV": 7.11, "least_unscreened_plasma_energy_over_polarisations_eV": 6.5, "polarisation_of_plasmon_and_onset": "across c", "lowest_plasmon_eV": 10.95, "interband_onset_eV": null, "reflectance_percent": {"450 nm": 70, "550 nm": 70, "633 nm": 67, "650 nm": 69}, "permittivity_at_633_nm": {"ε1": -4.8, "ε2": 45}, "dip_in_reflectance": {"wavelength_nm": 600, "reflectance_percent": 66}, "interband_ε2": {"0.5 eV": 121, "0.75 eV": 70, "1 eV": 47, "1.25 eV": 48, "1.5 eV": 51, "2 eV": 43, "3 eV": 29, "5 eV": 9.8}, "plasmonic_quality_−ε1/ε2_at_633_nm": 0.11, "colour_CIELAB": {"L*": 87, "a*": -3, "b*": -1, "C*": 3}, "sunlight_absorbed_by_an_opaque_piece_percent": 28, "daylight_through_a_10_nm_film_percent": 7, "width_of_hyperbolic_range_eV": 0.0, "absorption_of_a_small_sphere_in_water_um2_per_um3": {"400 to 700 nm": 6.5, "700 to 1350 nm": 2.6}, "mean_interband_ε2_from_800_to_2500_nm": 61}, "structure": {"cell": {"a": 2.729, "c": 8.698}, "sites": [["Mo", "1a", 0, 0, 0], ["Ru", "1b", 0, 0, 0.5], ["Ru", "2h", "1/3", "2/3", 0.2559]], "relaxed_in": "r²SCAN", "starting_structure": "an ordered model of a disordered alloy, made by putting other elements into a structure from the Materials Project or the Crystallography Open Database and relaxing it with the learned potential PET-OMat"}, "ground_state": {"method": "r²SCAN", "program": "dft", "energy_above_hull_meV_per_atom": 108, "magnetic_order": "none"}, "notes_on_the_results": {"notes": ["The free electrons' plasma energy is 7.11 eV (7.4 across c and 6.5 along c). The plasmon is given for light polarised across c, where the crystal conducts best. That polarisation's ε₁ first rises through zero at 1.17 eV, but with an ε₂ of 51 that is too damped to count as a plasmon. The lowest zero that is sharp, or has little loss, is the plasmon at 10.95 eV.", "For light polarised across c, the ε₂ of the transitions between bands is already over 1 at 0.3 eV, the lowest energy that is looked at, so no onset is given. A clear window, in which it stays under 1 just above the plasmon, is looked for only where the plasmon lies under 5 eV.", "The absorption of a small sphere of it in water has no strong, clear peak between 0.5 and 5 eV, but rises to 29 μm² per μm³ by 5 eV. The sphere's plasmon needs ε₁ near −3.5 and a small ε₂.", "From 1.18 eV to 1.77 eV, ε₁ is negative for one polarisation and positive for another, and that is the widest of several such stretches. But to count as hyperbolic it has to be larger in size than ε₂ in both, and no such range is 0.05 eV wide. Within that stretch it comes nearest at 1.56 eV, where ε is 11 + 56i across c and −15 + 52i along c.", "The remaining notes are on the crystal's structure and ground state.", "The crystal lies 108 meV per atom above another structure of this formula, one from the Materials Project in space group P6_3/mmc."]}, "run_times": {"this_property": ["r²SCAN single point with independent-particle optics (4 atoms, 1,280 k-points, 39 empty bands): 6.8 min on 4 vCPUs (AMD EPYC)."]}}